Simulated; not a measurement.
{"formula": "InGa3N4", "space_group": "Cm", "property": "lattice thermal conductivity", "of": {"temperature_K": 600}, "method": {"name": "the phonons' Boltzmann equation with three-phonon, four-phonon and isotope scattering, and wave-like tunnelling between branches, on forces from r²SCAN", "program": "The DFT code, phono3py 4.13 and FourPhonon 1.3, with our own scripts for the force constants", "known_error": "In our test of r²SCAN near 300 K on 44 crystals that are bonded in three dimensions, it lay typically 13% above single crystals' measured values and 50% above polycrystals', and one in ten was off by a factor of 2."}, "notes": ["The conductivity is the ordered model's. Scattering by disorder is left out, so the disordered alloy's may be several times lower, above all where it mixes unlike masses.", "The conductivity is a mean over directions, for the perfect lattice as it is at 0 K, whether or not that survives to this temperature.", "The force constants were fitted to the forces in 178 randomly displaced supercells, with Born charges found by perturbation theory with r²SCAN.", "The strongest bonds set the cubic forces' share, which says little of a loosely held atom.", "The carriers' medians are weighted by the heat that each mode carries, and that of the free path needn't be the product of the other two. These medians follow whichever modes still carry the heat, so more scattering can raise them.", "Branches are counted from the lowest at each wavevector.", "The phonons' mesh has 1,350 wavevectors, and a listed mode's share of the heat is that of all its equivalent wavevectors together. The modes nearest Γ also stand for the longer waves that the mesh misses, so their shares, and those of the lowest frequencies, depend on the mesh.", "The grains' walls are taken to scatter every phonon.", "Wavevectors q are in the reciprocal axes of the conventional cell.", "The remaining notes are on the crystal's structure and ground state.", "The gap in r²SCAN is typically 20 to 30% too narrow, by our tests."], "values": {"conductivity_W_per_m_K": 34, "conductivity_by_axis_W_per_m_K": {"a": 29, "b": 40, "c": 32}, "principal_conductivities_W_per_m_K": [28, 32, 40], "isotopically_pure_conductivity_W_per_m_K": 35, "conductivity_in_100_nm_grains_W_per_m_K": 16, "lattice_thermal_diffusivity_mm2_per_s": 11, "isochoric_heat_capacity_MJ_per_m3_K": 3.05, "heat_carriers": {"median_free_path_nm": 110, "median_speed_km_per_s": 3.4, "median_lifetime_ps": 30, "percent_of_heat_capacity_that_carries_half_the_heat": 1.2}, "frequency_below_which_heat_is_carried_cm-1": {"50%": 89, "90%": 197}, "percent_of_heat_by_frequency_cm-1": {"0 to 25": 3, "25 to 50": 19, "50 to 75": 20, "75 to 100": 15, "100 to 125": 10, "125 to 150": 6, "150 to 175": 7, "175 to 200": 10, "200 to 225": 3, "225 to 250": 2, "over 250": 4}, "percent_of_heat_by_branch": {"1": 22, "2": 24, "3": 23, "4": 4, "5": 3, "6": 5, "7 to 24": 19}, "modes_that_carry_the_most_heat": [{"branch": 3, "at": "q = (0, 1/15, 0)", "equivalent_wavevectors": 2, "frequency_cm-1": 48, "speed_km_per_s": 6.7, "lifetime_ps": 120, "percent_of_heat": 2.1}, {"branch": 3, "at": "q = (1/5, 0, −1/9)", "equivalent_wavevectors": 2, "frequency_cm-1": 49, "speed_km_per_s": 6.8, "lifetime_ps": 120, "percent_of_heat": 2.0}, {"branch": 3, "at": "q = (1/5, 1/15, 0)", "equivalent_wavevectors": 4, "frequency_cm-1": 62, "speed_km_per_s": 6.5, "lifetime_ps": 76, "percent_of_heat": 1.9}, {"branch": 3, "at": "q = (0, 1/15, 1/9)", "equivalent_wavevectors": 4, "frequency_cm-1": 68, "speed_km_per_s": 6.5, "lifetime_ps": 72, "percent_of_heat": 1.8}, {"branch": 3, "at": "q = (0, 0, 1/9)", "equivalent_wavevectors": 2, "frequency_cm-1": 51, "speed_km_per_s": 6.8, "lifetime_ps": 90, "percent_of_heat": 1.4}, {"branch": 3, "at": "q = (1/5, 1/15, −1/9)", "equivalent_wavevectors": 4, "frequency_cm-1": 67, "speed_km_per_s": 6.5, "lifetime_ps": 55, "percent_of_heat": 1.4}, {"branch": 1, "at": "q = (0, 1/15, 0)", "equivalent_wavevectors": 2, "frequency_cm-1": 25, "speed_km_per_s": 3.7, "lifetime_ps": 260, "percent_of_heat": 1.3}, {"branch": 2, "at": "q = (1/5, 0, 0)", "equivalent_wavevectors": 2, "frequency_cm-1": 22, "speed_km_per_s": 3.5, "lifetime_ps": 350, "percent_of_heat": 1.3}], "heat_capacity_weighted_anharmonic_linewidth_percent_of_frequency": 0.69, "cubic_forces_at_classical_thermal_displacements_percent_of_harmonic": 21, "four_phonon_percent_of_heat_carrying_phonons_scattering": 11, "tunnelling_percent_of_conductivity": 0}, "structure": {"cell": {"a": 12.063, "b": 3.266, "c": 5.681, "beta": 117.8}, "sites": [["In", "2a", 0, 0, 0], ["Ga", "2a", 0.2459, 0, 0.5812], ["Ga", "2a", 0.4981, 0, 0.5038], ["Ga", "2a", 0.7542, 0, 0.0913], ["N", "2a", 0.1994, 0, 0.1997], ["N", "2a", 0.4265, 0, 0.7427], ["N", "2a", 0.6864, 0, 0.6925], ["N", "2a", 0.9374, 0, 0.2919]], "relaxed_in": "r²SCAN", "starting_structure": "an ordered model of a disordered alloy, made by putting other elements into a structure from the Materials Project or the Crystallography Open Database and relaxing it with the learned potential PET-OMat"}, "ground_state": {"method": "r²SCAN", "program": "dft", "energy_above_hull_meV_per_atom": 55, "magnetic_order": "none"}, "notes_on_the_results": {"notes": ["The direction of the lowest principal value lies 5° from the normal to b and c.", "The conductivity would be 14% higher without four-phonon scattering, and 2% lower in the relaxation-time approximation.", "Our own correction for the longest sound waves, which phono3py's mesh samples poorly, gives 11% of the conductivity.", "A separate calculation of its harmonic spectrum, by frozen waves, found no imaginary mode at its own wavevectors."]}, "run_times": {"this_property": ["Drawing of randomly displaced supercells: 2 s on 4 vCPUs (Intel Xeon).", "r²SCAN single point, 122 runs: from 10 s (24 atoms, 20 k-points) to 22 s (32 atoms, 20 k-points) on 4 vCPUs (AMD EPYC), summing to 32 min.", "r²SCAN single point, 60 runs: from 7 s (40 atoms, 18 k-points) to 15 s (40 atoms, 36 k-points) on 16 vCPUs (AMD EPYC), summing to 9.0 min.", "r²SCAN DFPT permittivity and Born charges with their ground state (8 atoms, 240 k-points, 1,080-point k-mesh for the density and further k-points of its own for the field's response): 42 s on 16 vCPUs (AMD EPYC).", "phono3py and FourPhonon, phonon Boltzmann transport with three-phonon scattering and randomly sampled four-phonon processes, after a fit of force constants to given forces (8 atoms, 1,350 three-phonon q-points): 7.4 min on 16 vCPUs (AMD EPYC).", "Together these used 6.7 vCPU-hours."]}}